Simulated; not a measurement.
{"formula": "Rh2ZnIn", "space_group": "P4/mmm", "property": "Bader charges", "method": {"name": "r²SCAN, with Bader's analysis of the density", "program": "our DFT code", "known_error": "In our tests on over 100 crystals, our DFT code's and VASP's mean charges of an element differed by 0.01 e in the median, and by about 0.3 e at most, in perchlorates, where our DFT code's match a calculation with all the electrons."}, "notes": ["A Bader charge is not an oxidation state: in a salt it's usually smaller, and in an alloy it also counts how the atoms share the space.", "Our own script averages the atoms' charges, and gives any maximum of the density on a bond between two like atoms of a non-metal or metalloid to those atoms.", "Electrons between the atoms, as in an electride, count as an atom's unless the density has a maximum there."], "values": {"mean_charges_e": {"Rh": -0.59, "Zn": 0.46, "In": 0.72}, "mean_basin_volumes_Å3": {"Rh": 17.2, "Zn": 11.4, "In": 13.9}}, "structure": {"cell": {"a": 4.368, "c": 3.129}, "sites": [["Rh", "2e", 0, 0.5, 0.5], ["Zn", "1a", 0, 0, 0], ["In", "1c", 0.5, 0.5, 0]], "relaxed_in": "r²SCAN", "starting_structure": "a calculated one from the Open Quantum Materials Database"}, "ground_state": {"method": "r²SCAN", "program": "our DFT code", "energy_above_hull_meV_per_atom": 20, "magnetic_order": "none"}, "notes_on_the_results": {"notes": ["The remaining notes are on the crystal's structure and ground state.", "The crystal lies 20 meV per atom above another structure of this formula, one from the Materials Project in space group Fm-3m."]}, "run_times": {"this_property": ["Our DFT code, r²SCAN single point with Bader charges (4 atoms, 3,388 k-points): 35 s on 4 vCPUs (Intel Xeon)."]}}